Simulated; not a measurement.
{"formula": "BaPd2As2", "space_group": "I4/mmm", "property": "relaxed structure and ground state", "method": {"name": "r²SCAN0", "program": "dft", "in_general": "The crystal is relaxed with density functional theory in a plane-wave PAW code, using r²SCAN0, a hybrid of r²SCAN with a quarter of exact exchange, with spin. DFT starts from a learned potential's guess (PET-MAD or PET-OMat) where that lies near the starting structure, and from the starting structure too where the guess goes far. A few collinear magnetic orders are tried wherever a moment survives, and the relaxation keeps the starting symmetry unless such an order lowers it. All this is at 0 K, for perfectly ordered crystals, without zero-point energy, spin–orbit coupling, a Hubbard U or long-range dispersion forces. Here r²SCAN relaxes each crystal first and searches its magnetic orders. r²SCAN0 then relaxes it again on a coarser k-mesh, and its energy is corrected to the usual mesh by the change that r²SCAN shows between the two. In HSE06, where we tested it, that leaves an error of about 2 meV per atom in an insulator, and up to 20 in a metal. Where both functionals give a crystal no moments and a gap of over 0.15 eV, and r²SCAN shows that the coarser mesh displaces its structure, that is corrected in the same way."}, "notes": ["r²SCAN0 began from r²SCAN's result, and ran on a coarser k-mesh. Its energy is corrected to the usual mesh by the change that r²SCAN shows between the two, which in a metal leaves it uncertain by 5 to 20 meV per atom."], "values": {"volume_Å3_per_atom": 20.78, "density_g_per_cm3": 7.99, "formation_energy_eV_per_atom": -0.91, "band_gap_eV": 0.0, "magnetic_order": "none"}, "structure": {"cell": {"a": 4.498, "c": 10.27}, "sites": [["Ba", "2a", 0, 0, 0], ["Pd", "4d", 0, 0.5, 0.25], ["As", "4e", 0, 0, 0.3725]], "relaxed_in": "r²SCAN0", "starting_structure": "a calculated one from the Materials Project", "before_relaxation": {"space_group": "I4/mmm", "cell": {"a": 4.531, "c": 10.696}, "sites": [["Ba", "2a", 0, 0, 0], ["Pd", "4d", 0, 0.5, 0.25], ["As", "4e", 0, 0, 0.3681]]}}, "notes_on_the_results": {"notes": ["Relaxed BaPd₂As₂: space group I4/mmm, 5 atoms in the primitive cell, 20.78 Å³ per atom, 7.99 g/cm³", "Neighbours: Ba has 8 Pd at 3.41 Å and 8 As at 3.44 Å [2 more As at 3.83 Å]. Pd has 4 As at 2.58 Å, 4 Pd at 3.18 Å and 4 Ba at 3.41 Å [PdAs₄ tetrahedron, angles 104 to 122°]. As has 4 Pd at 2.58 Å, 1 As at 2.62 Å and 4 Ba at 3.44 Å.", "Formation energy: −0.910 eV per atom, from bcc Ba (space group Im-3m), fcc Pd (space group Fm-3m, ferromagnetic in the lowest state that our search found in r²SCAN0, unlike the real metal) and grey As (space group R-3m).", "Magnetism: no moments. No lower state with moments came from a search in r²SCAN, or from a start with high spins in r²SCAN0.", "r²SCAN had relaxed the crystal to 21.28 Å³ per atom.", "Band gap (r²SCAN0): none, so it is a metal."]}, "run_times": {"this_calculation": ["The learned potential PET-MAD, first guess at the structure, which DFT may not use (5 atoms): 16 s on 4 vCPUs (Intel Xeon).", "r²SCAN single point, 7 runs (5 atoms): from 5 s (288 k-points, spin-polarised, light settings) to 13 s (864 k-points) on 4 vCPUs, summing to 58 s.", "r²SCAN relaxation, 2 runs (5 atoms): 12 s (400 k-points, 5 steps) and 17 s (864 k-points, 4 steps) on 4 vCPUs (AMD EPYC).", "r²SCAN0 single point, 3 runs (5 atoms, 147 k-points): from 87 s (spin-polarised) to 22 min on 16 vCPUs (AMD EPYC), summing to 25 min.", "r²SCAN0 relaxation (5 atoms, 147 k-points, 6 steps): 50 min on 16 vCPUs (AMD EPYC).", "Together these used 20 vCPU-hours."]}}